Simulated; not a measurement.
{"formula": "NiMn2I6", "space_group": "C2/m", "property": "band gap", "method": {"name": "HSE06, without phonons or spin–orbit coupling, but for the values that name the coupling", "program": "dft", "known_error": "In our tests on 44 magnetic insulators of 3d metals, HSE06 missed the measured gap, mostly an edge of absorption, by 0.7 eV on average, and was usually too wide."}, "notes": ["The least direct gap is taken within one spin.", "HSE06's band edges were sought on its k-mesh, at points where the ground state's bands lie at or near their edges, and where its own levels pointed to a narrower gap. So a place that symmetry doesn't fix is usually taken from those bands, and is only rough.", "That is with the moments along c, and is only an estimate, since a magnet's band edges may be other states in the two methods.", "Coordinates of k are in the reciprocal axes of the conventional cell.", "The remaining notes are on the crystal's structure and ground state.", "r²SCAN+U+rVV10 can choose the wrong magnetic order, or give one to a crystal that really has none."], "caution": "The crystal's structure or ground state is in some doubt; see the notes after the results.", "structure": {"cell": {"a": 17.928, "b": 4.071, "c": 8.326, "beta": 104.32}, "sites": [["Ni", "2a", 0, 0, 0], ["Mn", "4i", 0.3338, 0, 0.6685], ["I", "4i", 0.1609, 0, 0.0821], ["I", "4i", 0.1663, 0, 0.5804], ["I", "4i", 0.5001, 0, 0.77]], "relaxed_in": "r²SCAN+U+rVV10 (U = 2.4 eV on Ni and 1.7 eV on Mn)", "starting_structure": "a calculated one from the Alexandria database"}, "values": {"band_gap_eV": 2.26, "gap_type": "indirect", "valence_top_at": "zone-boundary point k = (0, 0, 0.5)", "conduction_bottom_at": "near k = (0.08, 0.23, −0.47)", "least_direct_gap_eV": 2.33, "least_direct_gap_at": "zone-boundary point k = (0, 0, 0.5)", "band_gap_with_spin_orbit_eV": 2.17, "sizes_of_the_largest_moments_within_atomic_spheres_μB": {"Mn": 4.61, "Ni": 1.56}}, "ground_state": {"method": "r²SCAN+U+rVV10", "program": "dft", "energy_above_hull_meV_per_atom": 10, "band_gap_eV": 1.52, "band_gap_with_spin_orbit_eV": 1.43, "magnetic_order": "ferrimagnetic", "kind_of_order_is_decided_in_this_method": false}, "notes_on_the_results": {"notes": ["Both edges belong to the majority spin.", "The gap with spin–orbit coupling is HSE06's, less the 0.09 eV that the coupling takes from the gap in r²SCAN+U+rVV10 on this structure.", "The remaining notes are on the crystal's structure and ground state.", "The magnetic order is undecided, since the lowest states are too close to rank with confidence.", "The gap depends on the order: in r²SCAN+U+rVV10 and on the same k-points, another state, with opposed spins and no net moment, has a gap that is 0.10 eV wider."]}, "run_times": {"this_property": ["HSE06 single point with band energies (9 atoms, 30 k-points, bands at 9 k-points, spin-polarised): 1.9 min on 16 vCPUs (Intel Xeon)."]}}